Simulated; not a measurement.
{"formula": "Ag2Mo2O7", "space_group": "P-1", "property": "the electronic and static permittivities, Born charges and optical vibrations at Γ", "method": {"name": "the dielectric response, starting from the crystal as relaxed in HSE06", "program": "our DFT code", "run_in": "HSE06", "as_run": ["Our DFT code calculated the response to a field and the vibrations at Γ by perturbation theory in HSE06, for the relaxed crystal. The force constants come from a coarser k-mesh than usual, and are corrected by the change that r²SCAN shows between the two."], "by_quantity": ["birefringence: HSE06, of the electrons alone, at long wavelengths; in size", "refractive index: HSE06, of the electrons alone, at long wavelengths"], "in_general": "Perturbation theory gives the electronic permittivity and, except in most magnets, the Born charges. Where it can't take the ground state's functional, another stands in. Harmonic vibrations give the ions' part. Against measurements, r²SCAN's electronic permittivity was typically 5% off (HSE06's 2%), at worst 31% high or 66% low, and the top frequency 3%. Across 120 crystals, r²SCAN's static permittivity was typically 4% off below 20, and 21% above. Our DFT code gives the electrons' response and force constants. A repeat uses VASP. Our own scripts take slopes where runs give only forces or Berry phases, impose symmetry and sum rules, find the modes, and apply Gonze and Lee's formulas."}, "notes": ["Our DFT code calculated the response to a field and the vibrations at Γ by perturbation theory in HSE06, for the relaxed crystal. The force constants come from a coarser k-mesh than usual, and are corrected by the change that r²SCAN shows between the two."], "structure": {"cell": {"a": 6.036, "b": 7.702, "c": 7.7, "alpha": 117.19, "beta": 91.74, "gamma": 95.65}, "sites": [["Ag", "2i", 0.3814, 0.2548, 0.25], ["Ag", "2i", 0.1059, 0.748, 0.5253], ["Mo", "2i", 0.1402, 0.6902, -0.0121], ["Mo", "2i", 0.4014, 0.2847, 0.7648], ["O", "2i", 0.1222, 0.3707, 0.9115], ["O", "2i", 0.0341, 0.6349, 0.7548], ["O", "2i", 0.3318, 0.0483, 0.7262], ["O", "2i", 0.2995, 0.2866, 0.5528], ["O", "2i", 0.3037, 0.6989, 0.2571], ["O", "2i", 0.1838, 0.9394, 0.1049], ["O", "2i", 0.5622, 0.3822, 0.0737]], "relaxed_in": "HSE06", "starting_structure": "a measured one from the Crystallography Open Database"}, "values": {"electronic_permittivity": 4.21, "static_permittivity": 14.4, "refractive_index": 2.053, "birefringence": 0.166, "lowest_optical_vibration_at_Γ_in_cm⁻¹": 31, "highest_vibration_at_Γ_without_the_longitudinal_shift_in_cm⁻¹": 997, "highest_vibration_at_Γ_with_the_longitudinal_shift_in_cm⁻¹": 1020}, "notes_on_the_results": {"notes": ["Electronic permittivity ε∞, with the ions held: principal values of 3.85, 4.26 and 4.53, with a mean of 4.21. Well below the gap and above the vibrations, the mean gives a refractive index of 2.053, and the birefringence is 0.166.", "Born charges in e, as means over directions, with their range over an element's sites: Ag +1.41 to +1.45, Mo +5.41 to +5.56, O −2.68 to −1.48.", "Static permittivity, with the ions free and the cell held: principal values of 9.10, 11.7 and 22.5, with a mean of 14.4. Of the 10.2 that the ions add to the mean, 3.55 comes from the vibration at 41 cm⁻¹ (kinetic energy 62% Ag, 22% Mo and 16% O). The lowest vibration that adds 0.1 or more is at 36 cm⁻¹ (98% Ag), and adds 0.16. The polar vibrations' mean frequency, weighted by what each adds and taken over inverse squares, is 63 cm⁻¹.", "Optical vibrations at Γ, without the longitudinal shift, run from 31 to 997 cm⁻¹, and number 63. The lowest one's kinetic energy is 90% Ag, and the highest one's 88% O and 12% Mo. With the field that a long polar wave brings, the highest frequency in any direction is 1020 cm⁻¹."]}, "run_times": {"this_calculation": ["Our DFT code, HSE06 DFPT Γ-point phonons with their ground state (22 atoms, 12 k-points): 12 min on 16 vCPUs (AMD EPYC).", "Our DFT code, r²SCAN DFPT Γ-point phonons with their ground state, 2 runs (22 atoms): 32 s (12 k-points) and 51 s (60 k-points) on 16 vCPUs.", "Our DFT code, HSE06 single point (22 atoms, 18 k-points): 21 s on 16 vCPUs (AMD EPYC).", "Our DFT code, HSE06 DFPT permittivity and Born charges with their ground state (22 atoms, 18 k-points): 5.6 min on 16 vCPUs (AMD EPYC).", "Together these used 5.1 vCPU-hours."]}}